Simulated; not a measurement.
{"formula": "CuInS2", "space_group": "P-4m2", "property": "phonon-limited carrier mobility", "of": {"carriers": "holes"}, "method": {"name": "An attempt at the Boltzmann equation with all phonons and electron–phonon matrix elements in PBEsol at the structure given", "program": "ABINIT 10.8.3"}, "notes": ["The remaining notes are on the crystal's structure and ground state.", "r²SCAN puts Cu's and Ag's filled d levels too high, so such a compound's gap is typically 0.6 to 1.1 eV too narrow, and can close."], "caution": "Some of these results are doubtful; see the notes after them.", "values": {"drift_mobility_300K_cm2_per_V_s": null}, "structure": {"cell": {"a": 3.932, "c": 5.489}, "sites": [["Cu", "1a", 0, 0, 0], ["In", "1c", 0.5, 0.5, 0.5], ["S", "2g", 0, 0.5, 0.222]], "relaxed_in": "r²SCAN", "starting_structure": "a calculated one from the Open Quantum Materials Database"}, "ground_state": {"method": "r²SCAN", "program": "our DFT code", "energy_above_hull_meV_per_atom": 0, "magnetic_order": "none"}, "notes_on_the_results": {"notes": ["No value is given, since we calculate the scattering in PBEsol, in which this crystal's valence and conduction bands overlap or lie under 0.1 eV apart, or else meet once spin–orbit coupling is added."], "on_the_method": {"known_error": "It leaves out defects, dopants, polarons and two-phonon scattering, and our tests, in which ten mobilities came out 0.7 to 3.2 times those measured, had no run that failed a check, as this one did."}}, "run_times": {"this_property": ["ABINIT, PBEsol search for band valleys with its ground state (4 atoms): 93 s on 32 vCPUs (AMD EPYC)."]}}